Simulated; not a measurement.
{"material": "amorphous SiO₂/largely crystalline HfO₂ with an oxide layer of 50% Be and 50% Cs", "family": "dipole layers between amorphous silica and largely crystalline hafnia", "design": {"dopant": "Cs", "codopant": "Be", "share": 50}, "added_cations_1e14_per_cm2": {"Be": 3.63, "Cs": 3.63}, "method": "Learned potentials made this structure. NEP89 quenched the two films, and PET-MAD relaxed them, and then, with every mass set to 25 u, melted the middle of the stack at 5000 K, held it at 3200 K for 4.5 ps, cooled it to 1400 K in 9 ps and then to 100 K, and relaxed it. r²SCAN at 500 eV (PAW, Γ point, dipole correction) then relaxed it for up to 12 steps, towards 0.12 eV/Å. Atoms tagged 0 stayed where the potentials put them, and those tagged 2 moved as one body. The undoped stacks' and crystalline oxides' values were calculated beforehand in the DFT code, with the same PAW files. A threshold shift is the vacuum step of a blank, which is the same stack with a layer of HfO₂, less this stack's.", "check_against_measurements": "This method missed its check: for six elements, differences between mean shifts were 0.32 V off, where 0.25 was allowed and predicting no change gives 0.44. That supports a large change's direction, and not its size. The other quantities are unchecked. No measured shift was compared for Be. No measured shift was compared for Cs.", "limits": "There is no silicon channel, gate metal or fixed charge, and the layer was put at the interface by hand. The potentials have no explicit long-range electrostatics. PET-MAD's energies favour large dipoles more than r²SCAN's do, so it probably exaggerates differences between layers. The slab's free faces can set its gap. The melt's height is fixed by an assumed volume for each oxide, which the added thickness mostly repeats.", "note": "This is one small glass. Its step scatters from glass to glass by 0.6 to 1.2 V, depending on the layer, so only the mean of many is a prediction. A state's shares are as the DFT code divides it among the atoms, and another division would give other shares.", "zero_of_the_shifts": "The blank only adds HfO₂ to HfO₂, which should shift nothing, yet its vacuum step lies 0.26 ± 0.05 V from that of the stack with no layer, for an unknown cause. So the zero of these shifts is unsure by about that much, and those from the blank were mostly more negative than the measured ones.", "threshold_shift_of_all_cells_V": {"mean": -1.373, "standard_error": 0.101, "cells": 124, "mean_from_the_stack_with_no_layer": -1.105}, "r2SCAN": {"vacuum_step_hafnia_less_silica_eV": -0.033, "slab_gap_eV": 3.984, "highest_filled_state_shares": {"O": 0.96, "Si": 0.0, "Hf": 0.04, "Be": 0.0, "Cs": 0.0}, "lowest_empty_state_shares": {"O": 0.63, "Si": 0.22, "Hf": 0.07, "Be": 0.01, "Cs": 0.06}, "threshold_shift_V": -0.702, "largest_force_left_eV_per_angstrom": 0.094, "dopants": {"Be": {"effective_coordination_number": 2.97, "oxygen_bond_angstrom": 1.551, "share_of_its_oxygens_on_Si": 0.58, "share_of_its_oxygens_on_Hf": 0.58}, "Cs": {"effective_coordination_number": 6.48, "oxygen_bond_angstrom": 3.12, "share_of_its_oxygens_on_Si": 0.68, "share_of_its_oxygens_on_Hf": 0.46}}, "Si_O_Si_bridges": 43, "oxygens_on_one_Si": 10, "O_O_bonds": 0}, "structure_from_the_learned_potentials": {"cell_angstrom": [10.5, 10.5, 29.0], "elements": "O O Si O O O O O O O Si O O O Si Si O O Si Si O O Si Si O O Si O Si Si O Si Si Si Si Si O Si Si O Si O Si O O O O O Si O O O O O O Si O O O O O O O Si O O Si O O O O O O Hf Hf Hf O O O Hf O O O O O Hf O O O Hf Hf Hf O O O Hf O O O O O Hf O O O O O O O Hf O O O O Hf O Hf O O Hf Hf O O O Hf O O O O O Hf O Hf Hf Hf Hf O Hf O O O Hf O Hf Be Be O Be Cs O O Cs Cs Be O O O Cs", "tags": "10100010110100101111011010000011100011111111101011110000100000100001011122112221211122111112122221211212212122121111121221112222222111121112222111111111111111", "positions_angstrom": [[8.284, 8.844, 9.926], [10.096, 2.97, 6.037], [0.949, 9.496, 11.106], [10.276, 7.886, 8.16], [8.275, 9.634, 7.516], [0.673, 5.413, 7.278], [8.43, 4.663, 10.365], [6.567, 9.819, 5.372], [1.055, 6.461, 9.727], [1.765, 0.591, 14.915], [7.968, 6.648, 6.386], [9.014, 4.059, 15.921], [10.433, 0.871, 7.581], [6.603, 4.826, 8.378], [6.17, 7.096, 12.048], [10.237, 1.318, 6.026], [6.175, 4.537, 15.307], [0.708, 0.405, 11.869], [9.786, 1.166, 12.173], [1.847, 5.245, 10.413], [8.426, 7.992, 5.53], [3.649, 2.532, 11.14], [5.158, 4.9, 14.122], [3.906, 7.888, 7.936], [2.943, 6.17, 11.263], [9.047, 0.356, 5.402], [1.273, 0.52, 8.412], [5.052, 3.951, 6.556], [8.095, 9.594, 5.904], [8.754, 8.41, 8.468], [6.028, 3.662, 10.69], [3.467, 7.726, 11.006], [3.15, 2.72, 9.644], [2.573, 0.771, 5.872], [4.541, 2.48, 7.007], [5.128, 10.182, 6.037], [2.334, 8.778, 11.543], [2.619, 1.61, 15.833], [8.619, 8.982, 11.48], [7.504, 8.08, 12.29], [6.826, 4.816, 9.989], [4.805, 7.986, 11.91], [2.314, 4.56, 15.121], [2.703, 4.293, 9.448], [0.966, 5.168, 14.472], [2.347, 10.496, 7.308], [9.848, 1.588, 13.731], [4.578, 6.407, 7.787], [9.703, 3.689, 10.1], [0.548, 4.317, 10.853], [6.437, 6.262, 10.702], [9.51, 2.311, 11.007], [7.896, 7.128, 7.955], [5.435, 1.147, 6.719], [3.135, 2.264, 6.211], [9.962, 4.317, 6.999], [8.582, 0.022, 12.004], [4.354, 2.448, 8.613], [2.32, 7.533, 7.697], [6.473, 6.124, 6.028], [8.878, 5.3, 6.276], [1.109, 0.936, 5.192], [3.938, 8.231, 9.531], [0.96, 6.769, 8.172], [9.624, 3.639, 8.446], [4.681, 8.892, 6.922], [5.628, 5.337, 7.179], [1.854, 1.802, 9.223], [3.78, 10.468, 5.113], [10.195, 8.531, 11.592], [2.664, 2.999, 14.939], [0.965, 9.862, 9.525], [5.811, 5.726, 21.877], [7.066, 2.224, 23.458], [8.666, 2.159, 16.356], [8.424, 2.325, 19.696], [8.534, 5.728, 22.063], [5.811, 2.224, 21.876], [5.774, 0.475, 23.833], [5.4, 5.839, 19.646], [5.772, 7.48, 23.832], [10.246, 5.711, 18.192], [1.817, 3.777, 19.239], [1.664, 9.264, 18.026], [0.519, 3.976, 23.824], [9.65, 7.476, 22.351], [5.237, 9.796, 17.862], [4.428, 7.782, 20.129], [9.686, 8.974, 18.068], [0.186, 0.365, 18.43], [5.936, 9.62, 19.708], [7.068, 9.222, 23.458], [1.793, 4.699, 16.714], [3.286, 2.227, 22.072], [5.814, 9.221, 21.875], [9.648, 3.976, 22.35], [0.52, 0.475, 23.825], [10.013, 0.64, 16.186], [8.536, 9.225, 22.064], [5.209, 5.661, 17.711], [4.414, 4.136, 20.269], [4.398, 7.479, 22.362], [7.271, 2.972, 17.809], [8.215, 7.474, 23.881], [2.96, 3.976, 23.884], [0.449, 7.541, 16.143], [5.772, 3.978, 23.833], [9.562, 3.912, 20.281], [8.213, 3.976, 23.876], [1.81, 9.225, 23.458], [4.119, 1.052, 15.993], [0.518, 7.476, 23.825], [4.181, 0.223, 20.276], [8.29, 6.463, 16.726], [0.771, 5.557, 19.855], [9.526, 0.663, 20.126], [2.56, 9.05, 19.872], [0.562, 5.72, 21.868], [4.35, 2.324, 18.334], [1.812, 5.724, 23.457], [7.067, 5.726, 23.458], [9.787, 7.106, 20.29], [1.77, 0.616, 19.706], [1.917, 7.181, 19.778], [9.649, 0.477, 22.352], [3.283, 9.228, 22.072], [2.959, 0.477, 23.887], [3.284, 5.728, 22.071], [0.558, 2.224, 21.87], [8.215, 0.475, 23.88], [4.4, 0.477, 22.363], [6.886, 0.837, 19.262], [6.989, 4.917, 17.107], [10.364, 5.673, 16.218], [8.654, 7.205, 18.717], [4.4, 3.978, 22.361], [3.68, 5.385, 14.715], [5.658, 1.184, 17.379], [7.02, 8.031, 19.37], [0.56, 9.221, 21.87], [8.532, 2.225, 22.064], [1.812, 2.226, 23.456], [2.958, 7.476, 23.885], [3.136, 2.252, 19.773], [0.272, 0.864, 14.855], [1.77, 3.5, 17.713], [1.829, 1.999, 17.247], [4.88, 3.364, 11.62], [3.561, 8.162, 15.975], [9.655, 2.139, 18.136], [5.926, 6.222, 13.387], [8.76, 4.791, 13.202], [8.085, 8.974, 15.263], [0.492, 8.449, 17.345], [7.331, 5.468, 19.128], [7.053, 1.124, 15.91], [4.976, 3.727, 13.082], [4.347, 0.517, 13.079]]}, "structure_after_r2SCAN": {"cell_angstrom": [10.5, 10.5, 29.0], "elements": "O O Si O O O O O O O Si O O O Si Si O O Si Si O O Si Si O O Si O Si Si O Si Si Si Si Si O Si Si O Si O Si O O O O O Si O O O O O O Si O O O O O O O Si O O Si O O O O O O Hf Hf Hf O O O Hf O O O O O Hf O O O Hf Hf Hf O O O Hf O O O O O Hf O O O O O O O Hf O O O O Hf O Hf O O Hf Hf O O O Hf O O O O O Hf O Hf Hf Hf Hf O Hf O O O Hf O Hf Be Be O Be Cs O O Cs Cs Be O O O Cs", "tags": "10100010110100101111011010000011100011111111101011110000100000100001011122112221211122111112122221211212212122121111121221112222222111121112222111111111111111", "positions_angstrom": [[8.31, 8.885, 9.92], [10.096, 2.97, 6.037], [0.973, 9.499, 11.095], [10.276, 7.886, 8.16], [8.275, 9.634, 7.516], [0.673, 5.413, 7.278], [8.422, 4.664, 10.356], [6.567, 9.819, 5.372], [1.065, 6.477, 9.726], [1.821, 0.983, 15.019], [7.968, 6.648, 6.386], [9.067, 4.633, 15.953], [10.433, 0.871, 7.581], [6.603, 4.826, 8.378], [6.223, 7.17, 12.017], [10.237, 1.318, 6.026], [6.122, 4.832, 15.435], [0.773, 0.419, 11.848], [9.867, 1.215, 12.141], [1.861, 5.258, 10.401], [8.426, 7.992, 5.53], [3.627, 2.652, 11.161], [5.17, 5.077, 14.163], [3.906, 7.888, 7.936], [2.981, 6.172, 11.23], [9.047, 0.356, 5.402], [1.273, 0.52, 8.412], [5.052, 3.951, 6.556], [8.095, 9.594, 5.904], [8.754, 8.41, 8.468], [5.956, 3.818, 10.749], [3.496, 7.737, 11.001], [3.15, 2.754, 9.646], [2.573, 0.771, 5.872], [4.541, 2.48, 7.007], [5.128, 10.182, 6.037], [2.356, 8.78, 11.524], [2.632, 2.113, 15.849], [8.66, 9.033, 11.475], [7.532, 8.169, 12.29], [6.824, 4.886, 9.997], [4.831, 8.019, 11.893], [2.271, 5.024, 15.075], [2.677, 4.311, 9.391], [0.958, 5.73, 14.45], [2.347, 10.496, 7.308], [9.946, 1.744, 13.648], [4.578, 6.407, 7.787], [9.708, 3.707, 10.093], [0.554, 4.343, 10.846], [6.508, 6.378, 10.64], [9.548, 2.311, 10.945], [7.896, 7.128, 7.955], [5.435, 1.147, 6.719], [3.135, 2.264, 6.211], [9.962, 4.317, 6.999], [8.658, 0.07, 12.003], [4.354, 2.448, 8.613], [2.32, 7.533, 7.697], [6.473, 6.124, 6.028], [8.878, 5.3, 6.276], [1.109, 0.936, 5.192], [3.954, 8.24, 9.52], [0.96, 6.769, 8.172], [9.624, 3.639, 8.446], [4.681, 8.892, 6.922], [5.628, 5.337, 7.179], [1.878, 1.795, 9.224], [3.78, 10.468, 5.113], [10.22, 8.545, 11.576], [2.47, 3.44, 14.871], [0.972, 9.856, 9.509], [5.986, 6.38, 21.896], [7.241, 2.878, 23.478], [8.739, 2.756, 16.481], [8.553, 2.95, 19.761], [8.709, 6.382, 22.083], [5.987, 2.879, 21.896], [5.949, 1.129, 23.852], [5.602, 6.529, 19.678], [5.947, 8.135, 23.852], [10.359, 6.354, 18.188], [1.945, 4.397, 19.23], [1.724, 9.862, 18.086], [0.694, 4.631, 23.844], [9.825, 8.13, 22.371], [5.354, 10.394, 17.865], [4.536, 8.454, 20.15], [9.742, 9.575, 18.087], [0.331, 1.002, 18.474], [6.056, 10.228, 19.713], [7.243, 9.877, 23.478], [1.83, 5.222, 16.677], [3.461, 2.881, 22.092], [5.989, 9.875, 21.894], [9.824, 4.63, 22.37], [0.695, 1.13, 23.845], [10.076, 1.24, 16.251], [8.711, 9.879, 22.084], [5.35, 6.351, 17.74], [4.57, 4.795, 20.287], [4.573, 8.133, 22.382], [7.361, 3.561, 17.876], [8.39, 8.129, 23.901], [3.136, 4.63, 23.904], [0.524, 8.155, 16.163], [5.948, 4.633, 23.853], [9.714, 4.56, 20.303], [8.388, 4.63, 23.896], [1.986, 9.879, 23.478], [4.178, 1.688, 15.994], [0.694, 8.13, 23.845], [4.354, 0.887, 20.295], [8.357, 7.046, 16.706], [0.879, 6.176, 19.863], [9.672, 1.295, 20.171], [2.654, 9.682, 19.946], [0.737, 6.374, 21.888], [4.457, 2.973, 18.332], [1.987, 6.378, 23.476], [7.242, 6.38, 23.477], [9.893, 7.728, 20.294], [1.922, 1.25, 19.735], [2.024, 7.81, 19.806], [9.824, 1.131, 22.372], [3.459, 9.883, 22.092], [3.135, 1.131, 23.907], [3.459, 6.382, 22.09], [0.734, 2.878, 21.89], [8.39, 1.129, 23.899], [4.575, 1.131, 22.383], [7.041, 1.413, 19.274], [7.068, 5.492, 17.124], [10.405, 6.302, 16.216], [8.762, 7.816, 18.726], [4.575, 4.633, 22.381], [3.702, 5.716, 14.637], [5.725, 1.788, 17.378], [7.063, 8.526, 19.428], [0.736, 9.876, 21.89], [8.707, 2.88, 22.084], [1.988, 2.88, 23.476], [3.133, 8.13, 23.905], [3.305, 2.924, 19.814], [0.327, 1.267, 14.905], [1.836, 4.056, 17.722], [1.886, 2.544, 17.273], [4.835, 3.5, 11.712], [3.68, 8.424, 16.265], [9.792, 2.783, 18.209], [6.029, 6.266, 13.328], [8.838, 4.834, 13.188], [8.145, 9.601, 15.25], [0.557, 9.079, 17.366], [7.476, 6.01, 19.119], [7.155, 1.713, 15.956], [4.961, 3.837, 13.188], [4.177, 0.645, 13.172]]}, "run_times": ["melt and quench of 2 cells with the learned potential PET-MAD, 64 runs (158 atoms): 2,095 to 4,221 s each on 4 vCPUs (AMD EPYC, Intel Xeon).", "r²SCAN relaxation, 125 runs (158 atoms): 93 to 1,151 s each on 16 vCPUs (AMD EPYC, Intel Xeon).", "HSE06 single point, 4 runs (158 atoms): 336 to 896 s each on 16 vCPUs (AMD EPYC, Intel Xeon)."]}